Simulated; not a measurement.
{"formula": "Rb2VCl4", "space_group": "I4/mmm", "property": "electric field gradients and quadrupole couplings", "method": {"name": "r²SCAN+U+rVV10 (U = 1 eV on V)", "program": "dft", "known_error": "In our tests on 74 crystals, none a known magnet or with a U, 83 quadrupole couplings lay typically 10% from the measured ones, but small ones can be far off, and in four salts with nearly degenerate d orbitals Fe's Mössbauer splittings were mostly 1.6 to 3 times too large."}, "notes": ["The gradients are for atoms at rest. Vzz is the tensor's principal value of largest size. A coupling is the size of eQVzz/h, for the isotope's tabulated quadrupole moment Q (Stone, IAEA, INDC(NDS)-0833, 2021). A site's number counts its element's sites in the structure's order.", "The gradients are those of the magnetic state, whose order, uneven filling of the orbitals or slight distortion can give a site a gradient or an asymmetry that the structure's symmetry forbids. Where it makes a site's atoms differ, the largest is given. An NQR line leaves out the hyperfine field of that order, which would split it.", "The remaining notes are on the crystal's structure and ground state.", "In our tests on five chlorides and bromides, the gap in r²SCAN with a U was up to 1.5 eV too narrow.", "r²SCAN+U+rVV10 can choose the wrong magnetic order, or give one to a crystal that really has none."], "structure": {"cell": {"a": 4.943, "c": 16.064}, "sites": [["Rb", "4e", 0, 0, 0.3575], ["V", "2a", 0, 0, 0], ["Cl", "4c", 0, 0.5, 0], ["Cl", "4e", 0, 0, 0.1563]], "relaxed_in": "r²SCAN+U+rVV10 (U = 1 eV on V)", "starting_structure": "a calculated one from the Alexandria database"}, "values": {"sites": {"Rb": {"Vzz_1e21_V_per_m2": -0.78, "asymmetry": 0.0, "isotope": "87Rb", "quadrupole_coupling_size_MHz": 2.52, "highest_NQR_line_MHz": 1.26}, "V": {"Vzz_1e21_V_per_m2": -1.25, "asymmetry": 0.0, "isotope": "51V", "quadrupole_coupling_size_MHz": 1.57, "highest_NQR_line_MHz": 0.336}, "Cl1": {"Vzz_1e21_V_per_m2": 9.79, "asymmetry": 0.09, "Vzz_axis": "at right angles to c (towards a neighbouring V)", "isotope": "35Cl", "quadrupole_coupling_size_MHz": 19.3, "highest_NQR_line_MHz": 9.69}, "Cl2": {"Vzz_1e21_V_per_m2": 5.55, "asymmetry": 0.0, "Vzz_axis": "along c (towards a neighbouring V)", "isotope": "35Cl", "quadrupole_coupling_size_MHz": 11.0, "highest_NQR_line_MHz": 5.49}}}, "ground_state": {"method": "r²SCAN+U+rVV10", "program": "dft", "energy_above_hull_meV_per_atom": 9, "magnetic_order": "antiferromagnetic"}, "notes_on_the_results": {"notes": ["By Löwdin's projections, Cl1's p orbital along the axis of Vzz holds 1.77 electrons, and the two across it 1.94 each on average; Cl2's p orbital along the axis of Vzz holds 1.83 electrons, and the two across it 1.94 each on average. These counts move charge from anions to cations, so they compare only between sites with like neighbours, and to about 0.03 electron. In our tests an imbalance of under 0.2 electron followed the gradient poorly."]}, "run_times": {"this_property": ["r²SCAN+U+rVV10 single point with electric field gradients (14 atoms, 120 k-points, spin-polarised): 48 s on 16 vCPUs (Intel Xeon).", "r²SCAN+U+rVV10 single point (14 atoms, 120 k-points, spin-polarised): 11 s on 16 vCPUs (AMD EPYC).", "Together these used 16 vCPU-minutes."]}}